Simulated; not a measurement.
{"formula": "Sr2Cr2F10·H2O", "space_group": "Cmce", "property": "magnetic ordering temperature, exchange couplings and magnons", "method": {"name": "r²SCAN+U (U = 1 eV on Cr) fit to collinear orders' energies, with a classical Monte Carlo", "program": "The DFT code and UppASD 6.0.2", "known_error": "On oxides and fluorides with a U it was mostly too low, and came within a quarter of the measured ordering temperature for 7 of 9 in our first test but only 1 of 11 in a second, where it gave 0.1 to 2 times the measured one, and it was far too high for a ferromagnetic iodide."}, "notes": ["These values belong to the calculated collinear order, which may well not be the real one, and another order would have others.", "The couplings are from the energies of collinear orders, with the relaxed crystal held. 11 runs were made, in cells of up to 68 atoms. The k-meshes have 27 points.", "The Curie–Weiss temperature is much rougher than an ordering temperature, and can have the wrong sign where couplings compete.", "A coupling's neighbours are the number of such pairs that an atom of its first site has, on average.", "With the same couplings, quantum spins S would have mean-field and Curie–Weiss temperatures (S + 1)/S times as large as these classical ones.", "With a U the couplings and magnons may still be too strong. Classical spins order too low, which can hide that in the temperature.", "An element's sites are numbered as they come in the structure.", "The remaining notes are on the crystal's structure and ground state.", "In our tests on five chlorides and bromides, the gap in r²SCAN with a U was up to 1.5 eV too narrow. We have tested no fluoride, whose gap may be several eV too narrow.", "r²SCAN+U can choose the wrong magnetic order, or give one to a crystal that really has none."], "caution": "Some of these results are doubtful; see the notes after them.", "values": {"neel_temperature_K": null, "mean_field_temperature_K": 21, "curie_weiss_temperature_K": -9.6, "model_keeps_the_order": true, "magnon_bandwidth_meV": 3.6, "fastest_magnon_speed_km_per_s": 2.1, "mean_spins_with_what_they_induce_μB": {"Cr1": 3.0, "Cr2": 3.0}, "chief_couplings": [{"pair": "Cr1–Cr1", "distance_Å": 3.89, "neighbours": 2, "spins": "opposed", "J_meV": -2.68}, {"pair": "Cr1–Cr1", "distance_Å": 5.54, "neighbours": 2, "spins": "parallel", "J_meV": 0.02}, {"pair": "Cr2–Cr2", "distance_Å": 4.89, "neighbours": 2, "spins": "opposed", "J_meV": 0.02}, {"pair": "Cr2–Cr2", "distance_Å": 5.54, "neighbours": 2, "spins": "opposed", "J_meV": -0.05}, {"pair": "Cr2–Cr2", "distance_Å": 5.97, "neighbours": 2, "spins": "parallel", "J_meV": 0.04}, {"pair": "Cr1–Cr2", "distance_Å": 4.9, "neighbours": 2, "spins": "half opposed", "J_meV": 0.04}, {"pair": "Cr1–Cr2", "distance_Å": 5.12, "neighbours": 2, "spins": "half opposed", "J_meV": 0.04}]}, "structure": {"cell": {"a": 7.776, "b": 19.723, "c": 10.746}, "sites": [["Sr", "8e", 0.25, 0.2188, 0.25], ["Sr", "8f", 0, 0.1183, 0.5469], ["Cr", "8e", 0.25, 0.0343, 0.25], ["Cr", "8f", 0, 0.1841, 0.9338], ["O", "8f", 0, 0.085, 0.9546], ["H", "16g", 0.103, 0.0615, 0.9235], ["F", "8f", 0, 0.0308, 0.2128], ["F", "8f", 0, 0.1797, 0.7554], ["F", "8f", 0, 0.1988, 0.1105], ["F", "8f", 0, 0.2191, 0.3998], ["F", "16g", 0.202, 0.1046, 0.3653], ["F", "16g", 0.2104, 0.0339, 0.6271], ["F", "16g", 0.2423, 0.1885, 0.9225]], "relaxed_in": "r²SCAN+U (U = 1 eV on Cr)", "starting_structure": "a measured one from the Crystallography Open Database"}, "ground_state": {"method": "r²SCAN+U", "program": "dft", "energy_above_hull_meV_per_atom": 0, "magnetic_order": "antiferromagnetic", "kind_of_order_is_decided_in_this_method": false}, "notes_on_the_results": {"notes": ["They are fitted to E = −Σ J e·e over pairs of unit vectors, so a positive J favours parallel spins. There are 7 couplings, out to 6.0 Å, which take in those of longer bonds. The fit misses the energies by 0.00 meV per spin, where those energies span 2.8 meV per spin.", "All of one atom's couplings add up to: Cr1 +5.39, Cr2 +0.15 meV. In such a sum each counts as positive where it favours this order. In the model, parallel spins lie 2.6 meV per spin above this order, with the structure held.", "This order isn't quite stable in the model, but cooling it in UppASD finds nothing that is lower by a thousandth of its energy.", "In a classical Monte Carlo (UppASD) it orders at 1.6 K, against 21 K in mean field. Many other orders have almost the same energy, and the order in which the simulated sample began may only be frozen in, so the Monte Carlo's figure is an upper bound.", "The magnons are from linear spin-wave theory without anisotropy. The lowest branch's long waves travel at up to 0.03 km/s. Another branch, with little or no gap, reaches 2.1 km/s, by the same theory in our own scripts. The second is taken as the magnons' speed.", "The remaining notes are on the crystal's structure and ground state.", "The magnetic order is undecided, since the lowest states are too close to rank with confidence.", "The gap depends on the order: in r²SCAN+U and on the same k-points, another state, with a net moment of 3.0 μB per formula unit, has a gap that is 0.08 eV narrower."]}, "run_times": {"this_property": ["r²SCAN+U single point, 11 runs (68 atoms, 3×3×3 k-mesh, spin-polarised): 33 s to 2.6 min each on 16 vCPUs (Intel Xeon), summing to 14 min.", "UppASD, classical Heisenberg Monte Carlo temperature scan with the model's ground state and spin waves (8 spins and 36 couplings per cell, supercells of some thousands of spins): 70 s on 16 vCPUs (AMD EPYC).", "Together these used 4.1 vCPU-hours."]}}